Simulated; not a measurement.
{"formula": "C8H6N3NaO2", "space_group": "C2/c", "property": "effective masses", "method": {"name": "r²SCAN+rVV10 without spin–orbit coupling or phonons, as the bare bands' conductivity masses, averaged over each edge's carriers at 300 K", "program": "The DFT code and BoltzTraP2 26.3.1"}, "notes": ["The layers lie in the ab plane.", "A carrier's mass is the harmonic mean over directions.", "The distance to the next band is the least at one k-point, among the states within 0.1 eV of the edge.", "A density-of-states mass gives the effective density of states at 300 K, and can lie under the conductivity mass where a band isn't parabolic.", "Values are capped at 50 mₑ. A heavier mass is only rough, and the interpolation's noise can make it far too light.", "Coordinates of k are in the reciprocal axes of the conventional cell.", "The remaining notes are on the crystal's structure and ground state.", "The gap in r²SCAN+rVV10 is typically 20 to 30% too narrow, by our tests."], "caution": "Some of these results are doubtful; see the notes after them.", "values": {"electron_mass_mₑ": 5.2, "electron_masses_by_direction_mₑ": {"at 2° from a": 3.2, "along b": 5.6, "at 2° from the normal to the ab plane": 11}, "electron_mass_within_layers_mₑ": 4.1, "electron_density_of_states_mass_mₑ": 3.6, "effective_density_of_conduction_states_at_300_K_per_cm3": 1.7e+20, "conduction_bottom_at": "zone-boundary point k = (1, 0, 0)", "distance_to_the_next_conduction_band_eV": 0.0, "hole_mass_mₑ": 11, "hole_masses_by_direction_mₑ": {"along b": 6.5, "at 4° from a": 8.6, "at 4° from the normal to the ab plane": "over 50"}, "hole_mass_within_layers_mₑ": 7.4, "hole_density_of_states_mass_mₑ": 6.9, "effective_density_of_valence_states_at_300_K_per_cm3": 4.5e+20, "valence_top_at": "zone-boundary point k = (0.5, 0.5, 0)", "distance_to_the_next_valence_band_eV": 0.0}, "structure": {"cell": {"a": 11.94, "b": 4.624, "c": 28.603, "beta": 94.21}, "sites": [["Na", "8f", 0.1111, 0.2347, 0.0197], ["C", "8f", 0.0481, 0.0196, 0.185], ["C", "8f", 0.0941, 0.1491, 0.6506], ["C", "8f", 0.1198, 0.2062, 0.2103], ["C", "8f", 0.1552, 0.3036, 0.4559], ["C", "8f", 0.174, 0.1152, 0.4132], ["C", "8f", 0.2089, 0.127, 0.6433], ["C", "8f", 0.2178, 0.4412, 0.8311], ["C", "8f", 0.235, 0.2253, 0.2023], ["O", "8f", 0.0762, 0.2235, 0.4794], ["O", "8f", 0.2161, 0.4792, 0.964], ["N", "8f", 0.0472, 0.3512, 0.6199], ["N", "8f", 0.1262, 0.4508, 0.5953], ["N", "8f", 0.2243, 0.3204, 0.6089], ["H", "8f", 0.0401, -0.0065, 0.8085], ["H", "8f", 0.0881, 0.3444, 0.2369], ["H", "8f", 0.1028, 0.1517, 0.3877], ["H", "8f", 0.1298, 0.4271, 0.8381], ["H", "8f", 0.175, 0.1124, 0.9231], ["H", "8f", 0.2131, 0.1253, 0.7764]], "relaxed_in": "r²SCAN+rVV10", "starting_structure": "a measured one from the Crystallography Open Database"}, "ground_state": {"method": "r²SCAN+rVV10", "program": "dft", "energy_above_hull_meV_per_atom": 226, "magnetic_order": "none"}, "notes_on_the_results": {"notes": ["Holes, whose edge lies at the zone-boundary point k = (0.5, 0.5, 0): 6.45 mₑ along b, 8.62 at 4° from a and 120 at 4° from the normal to the ab plane, with a harmonic mean of 10.7. Within the layers the mass runs from 6.45 mₑ along b to 8.66 along a, with a harmonic mean of 7.39. Their density-of-states mass, with all bands and valleys, is 6.86 mₑ. At the edge's own wavevector, the next band lies 0.08 eV lower. Among the states within 0.1 eV of the edge, that vertical distance falls to zero.", "The remaining notes are on the crystal's structure and ground state.", "Its volume ends 6% smaller than in the measured structure from which it began. The calculation leaves out thermal and zero-point expansion."], "on_the_method": {"known_error": "We have no test on bands as narrow as its electrons' and holes', whose masses depend strongly on the functional, and whose real carriers often hop as small polarons."}}, "run_times": {"this_property": ["r²SCAN+rVV10 single point with band energies, 5 runs (80 atoms, 25 k-points): from 20 s (bands at 28 k-points) to 2.4 min (bands at 320 k-points) on 16 vCPUs (AMD EPYC), summing to 5.7 min.", "BoltzTraP2, band interpolation and Boltzmann transport (80 atoms, 12 bands, 207 irreducible k-points): 6 s on 4 vCPUs (AMD EPYC).", "Together these used 91 vCPU-minutes."]}}